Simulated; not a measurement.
{"formula": "AgInSe2", "space_group": "I-42d", "property": "point defect", "of": {"defect": "F on Se's site"}, "method": {"name": "HSE06 supercell at one k-point, with the atoms held where r²SCAN+rVV10 left them after a search in PBEsol, and corrected for its size", "program": "VASP 6.6.1, with our DFT code for the band gap and the permittivities, and pydefect 0.10.1 for the correction", "known_error": "Twenty donors' levels were 0.13 eV from measured ones on average, but the eight deeper than 0.1 eV were 0.3 off and the worst 1.2."}, "notes": ["Charges from +1 to −1 were calculated, in a supercell of 48 atoms whose images lie 11.3 Å apart. There, at one mean-value k-point, away from Γ, VASP relaxed nine defect structures with PBEsol, and then, with r²SCAN+rVV10, the best at each charge that the defect held. A relaxation stops, often at its first step in the second functional, once it is predicted to gain under 4 meV more in the first or 8 meV in the second, and that gain is counted. One that runs out of steps may have up to 50 meV left. The size correction (after Kumagai and Oba) uses a static permittivity of 10.5 to 11.1 by axis, from our DFT code's perturbation theory with r²SCAN. That functional gives this crystal a direct gap of only 0.41 eV, so the permittivity is a rough one, from a coarse k-mesh that avoids the points of high symmetry.", "A DX centre isn't ruled out, since the search has missed that deep state of charge −1 in other such donors. Only the nearest neighbours are listed, so longer bonds may be left out.", "A shallow level's depth isn't the hybrid's own, since the model takes its mass and permittivity from the study in r²SCAN.", "The remaining notes are on the crystal's structure and ground state.", "r²SCAN+rVV10 puts Cu's and Ag's filled d levels too high, so such a compound's gap is typically 0.6 to 1.1 eV too narrow, and can close."], "structure": {"cell": {"a": 6.117, "c": 11.803}, "sites": [["Ag", "4a", 0, 0, 0], ["In", "4b", 0, 0, 0.5], ["Se", "8d", 0.2555, 0.25, 0.125]], "relaxed_in": "r²SCAN+rVV10", "starting_structure": "a measured one from the Crystallography Open Database"}, "values": {"host_band_gap_eV": 0.93, "stable_charges": [1, 0], "further_charges_may_be_stable": true, "transition_levels": [{"charges": "+1/0", "above_valence_band_eV": 0.92, "below_conduction_band_eV": 0.01, "kind": "shallow donor"}]}, "ground_state": {"method": "r²SCAN+rVV10", "program": "our DFT code", "energy_above_hull_meV_per_atom": 0, "magnetic_order": "none"}, "notes_on_the_results": {"notes": ["VASP then ran HSE06 on three of the defect's structures and on the perfect cell, with the atoms held. Those are the states that were stable in r²SCAN or might become so, and the hybrid hasn't tested any other charge. The valence-band top is the perfect cell's highest level, moved by r²SCAN's step from its k-point to the true top, and the gap of 0.9 eV is HSE06's by our DFT code.", "As the Fermi level rises through the gap, the defect's charge goes from +1 to 0. (+1/0) is shallow: no deeper state of its electron was found, and a hydrogen-like model with a calculated band mass of 0.09 free-electron masses binds it by roughly 0.011 eV. No negative state was found to be stable in the gap (though the crossing (+1/−1) lies only 0.33 eV inside the conduction band).", "Counting from the valence-band top, the study from r²SCAN+rVV10's energies, in the same gap, has (+1/0) shallow, about 0.011 eV from the conduction-band bottom by a hydrogen-like model.", "At a charge of +1, it has 2 In at 2.17 Å, where Se had 2 In at 2.60 Å and 2 Ag at 2.64 Å, and lies 1.0 Å off the site."]}, "run_times": {"this_property": ["Our DFT code, r²SCAN single point, 2 runs (8 atoms): 8 s (75 k-points) and 14 s (200 k-points) on 4 vCPUs.", "Our DFT code, r²SCAN single point with band energies, 3 runs (8 atoms, 5×5×5 k-mesh): from 10 s (bands at 3 k-points) to 20 s (bands at 70 k-points) on 4 vCPUs (AMD EPYC), summing to 40 s.", "Our DFT code, HSE06 single point, 2 runs (8 atoms, 75 k-points): 35 to 37 s each on 16 vCPUs (AMD EPYC).", "Our DFT code, r²SCAN DFPT permittivity and Born charges with their ground state (8 atoms, 75 k-points): 2.3 min on 16 vCPUs (AMD EPYC).", "Our DFT code, r²SCAN DFPT Γ-point phonons with their ground state (8 atoms, 75 k-points): 11 min on 16 vCPUs (AMD EPYC).", "pydefect, finite-size charge corrections, 11 runs: 2 to 3 s each on 4 vCPUs, summing to 23 s.", "Its runs, timed or not, include those on the perfect crystal, and the semilocal search for the defect's structures."]}}